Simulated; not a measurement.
{"formula": "Rb3PdF5", "space_group": "P4/mbm", "property": "Seebeck coefficient against doping and temperature", "of": {"carriers": "holes"}, "method": {"name": "Boltzmann equation at a constant relaxation time, on HSE06's bands with spin–orbit coupling, as our own script fitted them to its levels and r²SCAN's", "program": "The DFT code and BoltzTraP2 26.3.1", "known_error": "In our only tests with gaps over 1 eV in r²SCAN, on three oxides and TiCoSb, whose gaps reach 2.2 eV, it fell short of all 14 measured coefficients, typically by a third."}, "notes": ["BoltzTraP2 interpolated the bands from 20 k-points that symmetry leaves distinct, and misses further points near the edges by about 1 meV.", "Each mass is that of one parabolic band with as many holes and the same conductivity or Seebeck coefficient.", "The values without an axis are for grains of all orientations side by side.", "While one sign of carrier conducts, the coefficient depends on how the relaxation time changes with energy, and not on its length. The second set of values has scattering in proportion to the density of states, which in doped crystals missed measurements by more, nearly always falling short, and sometimes had the wrong sign.", "Doping only moves the Fermi level in the static crystal's bands, which is crude at 10²¹ per cm³. Phonon drag and polarons are left out, and whether the crystal can be so doped or so heated isn't calculated.", "The remaining notes are on the crystal's structure and ground state.", "In our tests on compounds of Rh, Ir, Pd, Pt or Au with oxygen or a halogen, the gap in r²SCAN was typically 30 to 50% narrower than HSE06's, which may itself be too wide."], "caution": "Some of these results are doubtful; see the notes after them.", "values": {"net_doping_per_cm3": [1e+18, 1e+19, 1e+20, 1e+21], "seebeck_coefficient_microvolt_per_K": {"300 K": [807, 609, 410, 209], "600 K": [839, 641, 442, 241], "900 K": [857, 659, 461, 260]}, "seebeck_coefficient_with_scattering_by_density_of_states_microvolt_per_K": {"300 K": [758, 559, 362, 169], "600 K": [827, 629, 431, 233], "900 K": [864, 667, 468, 270]}, "seebeck_coefficient_by_axis_microvolt_per_K": {"a": {"300 K": [808, 610, 411, 210], "600 K": [838, 640, 441, 240], "900 K": [856, 658, 460, 259]}, "c": {"300 K": [791, 593, 395, 198], "600 K": [848, 649, 451, 252], "900 K": [870, 674, 476, 276]}}, "conductivity_over_relaxation_time_1e18_per_ohm_m_s": {"300 K": [0.00085, 0.0085, 0.084, 0.77], "600 K": [0.0004, 0.004, 0.04, 0.38], "900 K": [0.00026, 0.0026, 0.026, 0.25]}, "conductivity_over_relaxation_time_by_axis_1e18_per_ohm_m_s": {"a": {"300 K": [0.0012, 0.012, 0.12, 1.1], "600 K": [0.00056, 0.0056, 0.056, 0.53], "900 K": [0.00036, 0.0036, 0.036, 0.34]}, "c": {"300 K": [0.00018, 0.0018, 0.017, 0.15], "600 K": [8.3e-05, 0.00083, 0.0082, 0.077], "900 K": [5.6e-05, 0.00057, 0.0056, 0.054]}}, "fermi_level_below_the_valence_band_top_eV": {"300 K": [-0.2, -0.14, -0.08, -0.02], "600 K": [-0.45, -0.33, -0.21, -0.09], "900 K": [-0.71, -0.53, -0.35, -0.17]}, "conductivity_mass_in_electron_masses": {"300 K": [33, 33, 33, 37], "600 K": [70, 70, 70, 75], "900 K": [110, 110, 110, 110]}, "seebeck_mass_in_electron_masses": {"300 K": [11, 11, 11, 10], "600 K": [7.3, 7.3, 7.2, 6.8], "900 K": [5.6, 5.6, 5.6, 5.3]}, "highest_power_factor_over_relaxation_time_1e10_W_per_m_K2_s": {"300 K": 3.4, "600 K": 2.2, "900 K": 1.7}, "doping_at_that_power_factor_per_cm3": {"300 K": 1e+21, "600 K": 1e+21, "900 K": 1e+21}, "seebeck_coefficient_at_that_power_factor_microvolt_per_K": {"300 K": 209, "600 K": 241, "900 K": 260}, "gap_of_these_bands_eV": 4.6}, "structure": {"cell": {"a": 7.404, "c": 6.423}, "sites": [["Rb", "2a", 0, 0, 0], ["Rb", "4h", 0.1724, 0.6724, 0.5], ["Pd", "2d", 0, 0.5, 0], ["F", "2b", 0, 0, 0.5], ["F", "8k", 0.3652, 0.8652, 0.2119]], "relaxed_in": "r²SCAN", "starting_structure": "a calculated one from the Materials Project"}, "ground_state": {"method": "r²SCAN", "program": "dft", "energy_above_hull_meV_per_atom": 8, "magnetic_order": "none"}, "notes_on_the_results": {"notes": ["The holes are so heavy that they may hop rather than move in bands, which the calculation assumes.", "The bands are r²SCAN's, corrected by a fit to HSE06's own levels at 20 k-points. Near the edges the fit misses a point that is left out of it by about 2 meV, on average.", "The bands have a gap of 4.60 eV, against a gap of 2.68 eV in r²SCAN with spin–orbit coupling.", "Within 0.3 eV of their top, the valence bands have maxima at A (one valley, shared by 2 bands, 0.01 eV lower), at Γ (one valley, 0.05 eV lower), at Z (one valley, 0.08 eV lower) and at R (2 valleys, 0.10 eV lower). Valleys with a barrier of under 15 meV between them count as one.", "The highest power factor is sought among the dopings of 10¹⁷ to 10²¹ per cm³ that give the coefficient the carriers' own sign, and leave the Fermi level within 0.5 eV of the gap. At 300, 600 and 900 K it is still rising at one of those limits."]}, "run_times": {"this_property": ["r²SCAN+SOC single point with band energies, 4 runs (18 atoms, 36 k-points): from 11 s (bands at 6 k-points) to 25 s (bands at 32 k-points) on 16 vCPUs (AMD EPYC), summing to 70 s.", "Gaussian-process model of a hybrid's correction to the bands, 3 runs: 1 s each on 4 vCPUs (AMD EPYC), summing to 3 s.", "HSE06+SOC single point with band energies, 2 runs (18 atoms, 3×3×3 k-mesh, bands at 7 k-points, light settings): 79 to 87 s each on 32 vCPUs (AMD EPYC).", "BoltzTraP2, band interpolation and Boltzmann transport (18 atoms, 16 bands, 20 irreducible k-points): 5 s on 4 vCPUs (AMD EPYC).", "BoltzTraP2, band interpolation and search for valleys (18 atoms, 16 bands, 20 irreducible k-points): 2 s on 4 vCPUs (AMD EPYC).", "Together these used 1.8 vCPU-hours."]}}